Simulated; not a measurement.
{"formula": "Cs2KIrI6", "space_group": "Fm-3m", "property": "Bader charges", "method": {"name": "r²SCAN+rVV10, with Bader's analysis of the density", "program": "our DFT code", "known_error": "In our tests on over 100 crystals, our DFT code's and VASP's mean charges of an element differed by 0.01 e in the median, and by about 0.3 e at most, in perchlorates, where our DFT code's match a calculation with all the electrons."}, "notes": ["A Bader charge is not an oxidation state: in a salt it's usually smaller, and in an alloy it also counts how the atoms share the space.", "Our own script averages the atoms' charges, and gives any maximum of the density on a bond between two like atoms of a non-metal or metalloid to those atoms.", "The values leave out spin–orbit coupling.", "The remaining notes are on the crystal's structure and ground state.", "In our tests on compounds of Rh, Ir, Pd, Pt or Au with oxygen or a halogen, the gap in r²SCAN+rVV10 was typically 30 to 50% narrower than HSE06's, which may itself be too wide.", "With spin–orbit coupling a gap in r²SCAN+rVV10 is usually too narrow, so it needn't be nearer the real one than the gap without."], "structure": {"cell": {"a": 11.883}, "sites": [["Cs", "8c", 0.25, 0.25, 0.25], ["K", "4a", 0, 0, 0], ["Ir", "4b", 0.5, 0.5, 0.5], ["I", "24e", 0.2746, 0, 0]], "relaxed_in": "r²SCAN+rVV10", "starting_structure": "a calculated one from the Alexandria database"}, "values": {"mean_charges_e": {"Cs": 0.85, "K": 0.8, "Ir": 0.27, "I": -0.46}, "mean_basin_volumes_Å3": {"Cs": 42.9, "K": 20.1, "Ir": 18.2, "I": 49.2}}, "ground_state": {"method": "r²SCAN+rVV10", "program": "our DFT code", "energy_above_hull_meV_per_atom": 62, "magnetic_order": "none"}, "run_times": {"this_property": ["Our DFT code, r²SCAN+rVV10 single point with Bader charges (10 atoms, 5×5×5 k-mesh): 31 s on 4 vCPUs (Intel Xeon)."]}}